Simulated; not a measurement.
{"step": "O–H → H on another O, sought towards the channel's middle, in a cell of charge +1", "site": "one of the stack's own O atoms", "place": "6.6 Å into the amorphous InGaZnO₄ from interface 1, amorphous InGaZnO₄ under amorphous SiO₂", "stack": "amorphous SiO₂ on amorphous InGaZnO₄ (model 2)", "series": ["a proton's hop in amorphous InGaZnO₄, towards the channel's middle, in a stack of amorphous SiO₂ on amorphous InGaZnO₄ (model 2), by its depth at interface 1, amorphous InGaZnO₄ under amorphous SiO₂"], "model": "The clean cell has 245 atoms and is 11.0 × 11.0 Å in the plane. It repeats 14 Å of amorphous InGaZnO₄ and 13 Å of amorphous SiO₂, with no vacuum. The periodic stack has 14 Å of amorphous InGaZnO₄ and 13 Å of amorphous SiO₂, with two abrupt interfaces and no hydrogen. Both glasses were melted and quenched together, with walls to keep their cations from mixing, on the learned potential NEP89, and then annealed on the learned potential PET-MAD, while a restraint kept the layers from polarising along the normal. This one was chosen from 8 that r²SCAN relaxed, by their energies, gaps, built-in fields and odd coordinations. r²SCAN aged it by keeping whichever of 280 local disturbances lowered it, and relaxed its atoms and its period at a fixed area. It is one model of many possible local structures.", "method": "Plane-wave PAW DFT in our DFT code, with waves that fade out about a cutoff of 510 eV and end at 561, the one k-point (¼, ¼, ¼) and 0.01 eV of Gaussian smearing. A model of springs sketched routes for this step, with its possible partners and the sides from which they meet. A learned potential followed those, and proposed 2 routes. The meta-GGA r²SCAN took a single point at each one's top, and relaxed the ends of each, with all atoms free in a fixed lattice. It ran a climbing-image nudged elastic band of five inner images on 1 of them. The screened hybrid HSE06 then relaxed that route's ends and band again. The values in the double range-separated hybrid HISS are single points on HSE06's structures. A charge's periodic images are removed by this study's own solution of Komsa and Pasquarello's model for layered dielectrics. A band edge is the bulk's in the same functional, lined up by the potential in its layer. Every functional's start, top and end were solved with a search for lower electronic states. This is one step at one site of one model, and another mechanism can be lower. The energies have no vibrations, tunnelling or temperature.", "known_errors": "Against 10 measured activation energies of H₂'s reaction with dangling bonds and of the H's loss, with zero-point terms, HSE06 was 0.35 eV off on average (16% of their size). That missed our marks, but beat predicting no change between like cases. The others' mean misses were: HISS 0.36 eV (17%), r²SCAN 0.39 eV (18%). At the Si and Ge of a channel, its barriers counted from H₂ in the gas were on average 0.33 eV too low (21%), and its energies to free an H atom 0.48 eV too high (18%). Some of the measured barriers count from H₂ dissolved in the oxide, which could move that first error by 0.1 eV (6%) either way. Those are all in Si, SiGe, SiC or SiO₂, and no other material's, passivant's or step's energy was checked. In 162 cases drawn at random, a wider search from another seed found a top over 0.1 eV lower in r²SCAN for 11, by up to 1.05 eV (65% of its barrier). In 124 cases, VASP's r²SCAN barrier on the same structures differed by 0.01 eV on average (0.9%).", "conventions": "The reaction energy is the end's less the start's. Each is this route's own local minimum, with the reactants or the products side by side, and their lowest form can lie well under it. Atoms keep their numbers in the clean stack, but for added ones and the site's own H, which follow those, and z runs across the layers. Each near atom is given in one periodic image, so a bond may cross the cell's edge. An IAO charge is an atom's charge in our DFT code's intrinsic atomic orbitals. This thin cell's gap is wider than the bulk's, so it can hold a carrier on atoms that it would leave in a thick layer.", "bonds_in_HSE06": {"broken": ["In40–O214", "Zn53–O73", "Zn57–O88", "O110–H246"], "formed": ["Ga11–O110", "Zn53–O92", "O88–H246"]}, "barrier_eV": {"HSE06": 0.31, "HISS": 0.3, "r²SCAN": 0.37}, "reverse_barrier_eV": {"HSE06": 2.17, "HISS": 2.3, "r²SCAN": 2.15}, "reaction_energy_eV": {"HSE06": -1.86, "HISS": -1.99, "r²SCAN": -1.79}, "agreement_of_the_functionals": {"spread_of_the_barrier": "0.07 eV, or 23% of HSE06's barrier", "all_give_the_reaction_energy_one_sign": true}, "paths": {"HSE06": {"distance_along_it_angstrom": [0.0, 0.68, 1.3, 2.05, 2.7, 3.39, 4.08], "uncorrected_energy_eV": [0.0, 0.08, 0.34, -0.92, -1.52, -1.7, -1.82], "lengths_angstrom": {"Ga11–O110": [3.23, 3.13, 3.09, 2.6, 2.05, 1.99, 1.99], "In40–O214": [2.43, 2.61, 2.75, 2.78, 2.85, 2.89, 2.88], "Zn53–O73": [2.25, 2.18, 2.14, 2.17, 2.29, 2.76, 3.34], "Zn53–O92": [2.95, 2.93, 2.92, 2.92, 2.91, 2.65, 2.18], "Zn57–O88": [2.14, 2.37, 2.85, 2.91, 2.98, 3.16, 3.16], "O88–H246": [2.49, 2.06, 1.34, 0.97, 0.97, 0.99, 1.02], "O110–H246": [0.98, 0.98, 1.16, 2.11, 2.76, 2.81, 2.8]}}, "r²SCAN": {"distance_along_it_angstrom": [0.0, 0.63, 1.25, 1.89, 2.61, 3.31, 3.92], "uncorrected_energy_eV": [0.0, 0.09, 0.38, -0.74, -1.51, -1.66, -1.75], "lengths_angstrom": {"Ga11–O110": [3.2, 3.1, 3.05, 2.64, 2.04, 2.0, 1.99], "In40–O214": [2.4, 2.52, 2.63, 2.66, 2.71, 2.77, 2.75], "Zn53–O73": [2.24, 2.17, 2.13, 2.15, 2.27, 2.86, 3.35], "Zn53–O92": [2.97, 2.96, 2.95, 2.95, 2.95, 2.56, 2.19], "Zn57–O88": [2.14, 2.37, 2.82, 2.89, 2.98, 3.14, 3.13], "O88–H246": [2.54, 2.09, 1.36, 0.98, 0.97, 1.0, 1.03], "O110–H246": [0.99, 0.99, 1.18, 1.97, 2.73, 2.8, 2.79]}}}, "hydrogen's_vibrations_in_r²SCAN": {"moving_atoms_with_all_others_held": ["H246"], "harmonic_modes_per_cm": {"start": [822, 1128, 3167], "top": ["1056i", 1197, 1759], "end": [999, 1331, 2480]}, "zero_point_energy_to_add_eV": {"barrier": {"H": -0.134, "D": -0.095}, "reverse_barrier": {"H": -0.115, "D": -0.081}, "reaction_energy": {"H": -0.019, "D": -0.013}}}, "rates": {"about": "Estimates as (kT/h) exp(−barrier/kT), with any zero-point term above, and with no entropy or tunnelling. They are for atoms that already lie as at that end, so the supply of a reactant isn't in them. A barrier under 0.15 eV has none, nor has a path with no top between its ends, or an end that is held or that lies over a dip. The isotope ratio is from the harmonic partition functions of the modes above. An error of 0.1 eV is a factor of 18 at 125 °C, and of 6 at 400 °C.", "forward at 125 °C": {"log10_per_second": {"HSE06": 10.7, "HISS": 10.8, "r²SCAN": 9.9}, "spread_in_decades": 0.9, "rate_over_that_with_D_for_every_moving_H": 3.4}, "forward at 400 °C": {"log10_per_second": {"HSE06": 11.8, "HISS": 11.9, "r²SCAN": 11.4}, "spread_in_decades": 0.5, "rate_over_that_with_D_for_every_moving_H": 2.2}, "reverse at 125 °C": {"log10_per_second": {"HSE06": -13.1, "HISS": -14.7, "r²SCAN": -12.8}, "spread_in_decades": 1.9, "rate_over_that_with_D_for_every_moving_H": 2.8}, "reverse at 400 °C": {"log10_per_second": {"HSE06": -2.2, "HISS": -3.2, "r²SCAN": -2.1}, "spread_in_decades": 1.1, "rate_over_that_with_D_for_every_moving_H": 1.9}}, "electrons_in_HSE06": {"gap of amorphous InGaZnO₄, eV": 2.62, "start": {"iao_charges": {"H246": 0.4, "O88": -1.1, "O110": -0.71}}, "top": {"iao_charges": {"H246": 0.37, "O88": -1.01, "O110": -0.75}}, "end": {"iao_charges": {"H246": 0.37, "O88": -0.9, "O110": -0.76}}}, "ends_in_HSE06": {"start": [{"atom": "H246", "bonds_angstrom": {"O110": 0.982}}, {"atom": "O88", "bonds_angstrom": {"Ga1": 1.79, "Zn51": 1.921, "Zn57": 2.136}, "bond_angles_degrees": [89.7, 121.7, 130.3]}, {"atom": "O110", "bonds_angstrom": {"H246": 0.982, "Ga1": 1.955, "Ga4": 2.056, "In25": 2.357}, "bond_angles_degrees": [81.2, 96.7, 100.0, 101.4, 128.7, 130.2]}], "end": [{"atom": "H246", "bonds_angstrom": {"O88": 1.016}}, {"atom": "O88", "bonds_angstrom": {"H246": 1.016, "Ga1": 1.853, "Zn51": 2.017}, "bond_angles_degrees": [98.2, 105.0, 125.5]}, {"atom": "O110", "bonds_angstrom": {"Ga1": 1.881, "Ga4": 1.954, "Ga11": 1.986, "In25": 2.396}, "bond_angles_degrees": [96.8, 103.1, 110.8, 110.9, 114.3, 118.8]}]}, "near_atoms_in_HSE06_angstrom": {"start": {"H246": [0.36, -0.39, -0.22], "O110": [0.73, -0.35, 0.69], "O88": [-1.72, 0.93, 0.2], "Ga1": [-0.93, 0.14, 1.6], "Ga4": [2.41, 0.8, 0.38], "Zn46": [0.4, 2.5, -0.82], "O73": [0.3, -1.93, -1.54], "In25": [1.56, -2.46, 0.07], "O208": [1.33, 2.25, 0.92], "O187": [2.23, 1.3, -1.44], "Zn51": [-2.97, -0.02, -0.92], "O80": [-1.44, -1.38, 2.41], "O239": [3.06, -0.93, -0.44], "O188": [-0.78, 2.08, -2.38], "O214": [-1.4, 1.41, 2.85], "O225": [-2.29, -1.06, -2.52], "O133": [-3.09, -1.98, 0.21], "Zn57": [-1.97, 2.71, 1.34], "O85": [-1.12, 3.63, -0.3], "Ga2": [-1.24, -2.7, -2.18], "O119": [2.26, -2.41, 2.22], "Ga8": [-2.38, 2.94, -1.52], "Ga11": [2.02, -1.01, 3.58], "O69": [-3.39, 1.51, -2.25], "O212": [1.74, 0.79, 4.05], "Zn53": [0.99, -2.17, -3.68], "O77": [0.58, -1.7, 4.39], "O238": [-3.62, 3.3, 0.25], "In40": [-2.78, 0.21, 4.45], "O92": [2.57, -1.59, -6.1]}, "top, those over 0.1 Å from the start": {"H246": [0.0, 0.0, 0.0], "O110": [0.81, -0.34, 0.76], "O88": [-1.23, 0.51, -0.05], "Ga1": [-0.88, 0.11, 1.69], "O73": [0.4, -2.14, -1.68], "In25": [1.52, -2.33, 0.06], "Zn51": [-2.88, -0.08, -0.9], "O214": [-1.39, 1.5, 2.73], "Zn57": [-1.93, 2.85, 1.42], "In40": [-2.9, 0.13, 4.57]}, "end, those over 0.1 Å from the start": {"H246": [-0.58, -0.47, -0.63], "O110": [1.21, -0.37, 1.52], "O88": [-1.09, 0.26, -0.14], "Ga1": [-0.62, 0.07, 1.64], "Ga4": [2.39, 0.78, 0.48], "O73": [0.14, -1.76, -1.23], "In25": [1.52, -2.36, 0.21], "O80": [-1.52, -1.31, 2.41], "O214": [-1.28, 1.48, 2.58], "Zn57": [-1.84, 2.89, 1.43], "Ga2": [-1.08, -2.65, -2.25], "O119": [2.33, -2.63, 2.25], "Ga11": [1.92, -0.89, 3.3], "O69": [-3.37, 1.49, -2.14], "Zn53": [1.29, -2.4, -4.3], "O77": [0.56, -1.63, 4.28], "O238": [-3.52, 3.26, 0.32], "In40": [-2.9, 0.12, 4.53], "O92": [2.59, -1.75, -5.93]}}, "run_times": ["r²SCAN relaxation in our DFT code (245 atoms): 64 s on 16 vCPUs (AMD EPYC).", "r²SCAN single point with a search for lower states in our DFT code, 4 runs (245 to 246 atoms): 115 to 226 s each on 16 vCPUs (AMD EPYC, Intel Xeon).", "sketches of the reaction's routes from a model of springs: 4 s on 2 vCPUs (AMD EPYC).", "searches for saddles and their ends with a learned potential, and not DFT (246 atoms): 14 s on one shared H100.", "r²SCAN single point in our DFT code, 2 runs (246 atoms): 38 s each on 16 vCPUs (AMD EPYC).", "r²SCAN relaxation of a reaction's end in our DFT code, 4 runs (246 atoms): 74 to 122 s each on 16 vCPUs (AMD EPYC).", "r²SCAN elastic band in our DFT code (246 atoms): 664 s on 16 vCPUs (AMD EPYC).", "HSE06 relaxation in our DFT code (245 atoms): 499 s on 16 vCPUs (AMD EPYC).", "HSE06 single point with a search for lower states in our DFT code, 4 runs (245 to 246 atoms): 35 to 38 s each on one H200.", "HSE06 relaxation of a reaction's end in our DFT code, 2 runs (246 atoms): 14 to 16 s each on one H200.", "HSE06 elastic band in our DFT code (246 atoms): 82 s on one H100.", "HISS single point with a search for lower states in our DFT code, 4 runs (245 to 246 atoms): 49 to 70 s each on one H200.", "r²SCAN displacements of hydrogen in our DFT code, 3 runs (246 atoms): 126 to 181 s each on 16 vCPUs (AMD EPYC)."]}